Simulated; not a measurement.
{"formula": "Gd2WO6", "space_group": "C2/c", "property": "magnetic ground state among collinear orders", "method": {"name": "r²SCAN", "program": "dft", "known_error": "On compounds whose moments are Gd's in our tests, it told rightly whether a magnet has a net moment or is an antiferromagnet in 74 of 88, and gave a net moment to 14 of the 68 antiferromagnets. Its competing phases and elements may have used any of our builds. Put on one zero, their energies agreed within 0.13 meV per atom in nine of ten, but about one magnetic run in fifty ended in another state."}, "notes": ["The moments are spins alone, and a site's is that within a sphere whose radius is about 0.4 of its atom's shortest bond.", "A label such as Gd1 counts that element's sites, in the structure's order.", "The values with spin–orbit coupling rest on a further run, with no atom moved and the spins started along c. All the others leave it out.", "In a wide-gap oxide of Ti, V, Nb, Ta, Mo or W, the gap in r²SCAN is typically 0 to 15% below the measured edge of absorption, by our tests."], "caution": "Some of these results are doubtful; see the notes after them.", "values": {"magnetic_order": "antiferromagnetic", "kind_of_order_is_decided_in_this_method": false, "net_moment_μB_per_formula_unit": 0.0, "site_moments_μB": {"Gd1": [6.84, -6.84], "Gd2": [6.85, -6.85], "Gd3": [6.83, -6.83]}, "with_spin_orbit": {"sizes_of_spin_moments_μB": {"Gd": 6.81}}, "without_it_on_the_same_k_points": {"sizes_of_spin_moments_μB": {"Gd": 6.84}}, "list_of_orders": [{"order": "the ground state's order (spins opposed in all of the Gd1–Gd1 pairs at 3.63 Å, all of the Gd1–Gd3 pairs at 3.67 Å, all of the Gd2–Gd3 pairs at 3.89 Å and all of the Gd3–Gd3 pairs at 3.91 Å)", "energy_meV_per_magnetic_atom": -2.1}, {"order": "spins opposed in all of the Gd1–Gd1 pairs at 3.63 Å, all of the Gd1–Gd3 pairs at 3.67 Å, all of the Gd2–Gd3 pairs at 3.89 Å and none of the Gd3–Gd3 pairs at 3.91 Å", "energy_meV_per_magnetic_atom": -2.0}, {"order": "spins opposed in all of the Gd1–Gd1 pairs at 3.63 Å, all of the Gd1–Gd3 pairs at 3.67 Å, half of the Gd2–Gd3 pairs at 3.89 Å and all of the Gd3–Gd3 pairs at 3.91 Å", "energy_meV_per_magnetic_atom": -2.0}, {"order": "parallel spins", "energy_meV_per_magnetic_atom": 0}]}, "structure": {"cell": {"a": 16.426, "b": 11.174, "c": 5.424, "beta": 107.65}, "sites": [["Gd", "4e", 0, 0.1082, 0.25], ["Gd", "4e", 0, 0.6332, 0.25], ["Gd", "8f", 0.1715, 0.1155, 0.884], ["W", "8f", 0.1533, 0.3544, 0.4366], ["O", "8f", 0.0761, 0.238, 0.5804], ["O", "8f", 0.0802, 0.4658, 0.4826], ["O", "8f", 0.092, 0.0161, 0.0784], ["O", "8f", 0.1044, 0.2797, 0.1272], ["O", "8f", 0.2306, 0.295, 0.7328], ["O", "8f", 0.2328, 0.4478, 0.3604]], "relaxed_in": "r²SCAN", "starting_structure": "a calculated one from the Open Quantum Materials Database"}, "ground_state": {"method": "r²SCAN", "program": "dft", "energy_above_hull_meV_per_atom": 0}, "notes_on_the_results": {"notes": ["By their coarse meshes of k-points, the list's energies can be several meV off.", "The magnetic order is undecided, since the lowest states are too close to rank with confidence. One of them has a net moment of 3.5 μB per formula unit, and the values are for another. Spins are opposed in all of the Gd1–Gd1 pairs at 3.63 Å and in all of the Gd1–Gd3 pairs at 3.67 Å. The spins form alternating (010) layers, 2.7 to 2.9 Å apart.", "This is the lowest state found from 56 collinear starts. The list's distances and energies, per Gd, are from rougher runs with fewer k-points, on the structure relaxed from parallel spins. With the full k-points, and relaxed only where that promised a gain, this state lies 2.1 meV per Gd below parallel spins. Relaxing this order promised next to no gain, so its structure is the one to which the parallel start relaxed. The list leaves out further states, from −1.9 up."]}}